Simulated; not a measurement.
{"formula": "Tl2TiGe3O9", "space_group": "P6_3/m", "property": "phonon spectrum", "method": {"name": "harmonic phonons by finite displacements in r²SCAN", "program": "Our DFT code for the forces and phonopy 4.13 for the dynamical matrices, with our own scripts for the force constants, their interpolation and the sums", "known_error": "In our tests of r²SCAN, 11 of 136 crystals with a measured structure had an imaginary mode, and in 7 crystals whose lowest mode was at 20i to 73i cm⁻¹, VASP's lay within 9 cm⁻¹ of it. Those tests had phonopy's usual interpolation, and not this one, which hasn't been tested against measurement. It's least sure for the softest sound waves, which it can make too stiff or too soft, above all in layers, chains or molecules."}, "notes": ["The force constants are from frozen waves at 4 distinct wavevectors, on a superlattice that is at least 13 Å across. 2 further waves were calculated apart, and the interpolation doesn't use them.", "The LO–TO splitting is from Born charges and ε∞ found by perturbation theory in our DFT code with r²SCAN.", "The zone's boundary is listed only where a wave doubles the cell.", "A negative frequency is an imaginary one.", "Wavevectors q are in the reciprocal axes of the conventional cell.", "The vibrations are calculated without spin–orbit coupling, which can shift them with such heavy atoms.", "The remaining notes are on the crystal's structure and ground state.", "In a wide-gap oxide of Ti, V, Nb, Ta, Mo or W, the gap in r²SCAN is typically 0 to 15% below the measured edge of absorption, by our tests."], "caution": "Some of these results are doubtful; see the notes after them.", "structure": {"cell": {"a": 6.991, "c": 10.364}, "sites": [["Tl", "4f", "1/3", "2/3", 0.0553], ["Ti", "2b", 0, 0, 0], ["Ge", "6h", 0.3669, 0.1221, 0.25], ["O", "6h", 0.476, 0.4108, 0.25], ["O", "12i", 0.0027, 0.7716, 0.6078]], "relaxed_in": "r²SCAN", "starting_structure": "a measured one from the Crystallography Open Database"}, "values": {"has_imaginary_modes": null, "highest_frequency_cm-1": 940, "optical_frequencies_at_gamma_cm-1": [24, 24, 32, 32, 41, 41, 41, 41, 46, 50, 52, 63, 79, 79, 104, 107, 107, 110, 110, 142, 143, 146, 146, 154, 171, 171, 172, 172, 174, 174, 198, 198, 219, 221, 228, 228, 236, 244, 258, 258, 264, 290, 290, 299, 299, 304, 305, 305, 341, 356, 362, 362, 370, 370, 382, 382, 396, 410, 410, 427, 438, 445, 468, 485, 492, 504, 504, 506, 506, 738, 753, 753, 758, 758, 775, 775, 779, 779, 796, 798, 838, 880, 880, 885, 885, 910, 940], "frequencies_at_zone_boundary_cm-1": {"M": [5, 7, 28, 29, 30, 30, 37, 38, 39, 47, 48, 49, 52, 57, 72, 72, 74, 88, 102, 108, 123, 124, 125, 126, 130, 146, 157, 161, 162, 171, 179, 180, 186, 194, 198, 217, 223, 224, 227, 233, 233, 254, 264, 293, 296, 296, 297, 301, 304, 310, 318, 324, 339, 372, 376, 386, 386, 394, 394, 403, 410, 425, 428, 431, 432, 459, 489, 491, 499, 507, 522, 540, 728, 738, 753, 758, 775, 776, 779, 779, 795, 796, 834, 855, 876, 883, 888, 898, 906, 926], "L": [22, 22, 29, 29, 37, 37, 41, 41, 44, 44, 46, 46, 58, 58, 79, 79, 92, 92, 107, 107, 123, 123, 129, 129, 136, 136, 145, 145, 159, 159, 180, 180, 186, 186, 211, 211, 226, 226, 236, 236, 252, 252, 278, 278, 280, 280, 302, 302, 312, 312, 323, 323, 367, 367, 376, 376, 383, 383, 397, 397, 409, 409, 441, 441, 446, 446, 491, 491, 504, 504, 529, 529, 732, 732, 755, 755, 776, 776, 777, 777, 796, 796, 845, 845, 885, 885, 891, 891, 914, 914], "A": [25, 25, 25, 25, 35, 35, 35, 35, 45, 45, 50, 50, 66, 66, 66, 66, 96, 96, 102, 102, 102, 102, 150, 150, 161, 161, 161, 161, 164, 164, 175, 175, 175, 175, 218, 218, 218, 218, 227, 227, 263, 263, 263, 263, 307, 307, 307, 307, 312, 312, 315, 315, 362, 362, 362, 362, 398, 398, 401, 401, 401, 401, 423, 423, 463, 463, 488, 488, 505, 505, 505, 505, 755, 755, 755, 755, 777, 777, 777, 777, 797, 797, 849, 849, 882, 882, 882, 882, 928, 928]}, "dispersion_cm-1": {"(ζ, 0, 0)": {"ζ = 0": [0, 0, 0, 24, 24, 32, 32, 41, 41, 41, 46, 50, 52, 63, 69, 79, 79, 104, 107, 107, 110, 110, 142, 143, 147, 147, 154, 171, 171, 172, 172, 174, 174, 198, 198, 219, 221, 228, 236, 244, 258, 258, 264, 272, 290, 290, 299, 299, 304, 305, 316, 341, 356, 361, 361, 370, 370, 382, 396, 410, 410, 427, 432, 438, 445, 468, 485, 492, 504, 504, 506, 555, 738, 753, 759, 759, 775, 775, 779, 779, 796, 798, 833, 838, 880, 880, 885, 892, 910, 940], "ζ = 1/4*": [11, 20, 24, 31, 33, 35, 36, 40, 44, 48, 48, 52, 53, 58, 63, 76, 78, 84, 102, 108, 112, 124, 131, 136, 137, 143, 151, 168, 169, 172, 174, 187, 188, 196, 197, 207, 222, 230, 230, 233, 238, 262, 275, 279, 292, 294, 298, 303, 303, 305, 313, 340, 342, 366, 368, 373, 382, 391, 395, 407, 421, 423, 427, 432, 437, 465, 487, 490, 502, 507, 512, 549, 738, 741, 753, 758, 775, 775, 778, 779, 796, 797, 834, 844, 881, 883, 887, 892, 909, 932], "ζ = 5/12*": [-5, 19, 24, 28, 31, 35, 37, 39, 39, 45, 47, 49, 52, 56, 72, 72, 73, 90, 101, 108, 118, 123, 126, 130, 131, 145, 155, 163, 164, 171, 180, 180, 187, 195, 199, 214, 223, 226, 226, 233, 233, 257, 264, 290, 294, 298, 298, 302, 304, 309, 315, 328, 339, 371, 375, 380, 390, 392, 395, 404, 412, 425, 429, 431, 431, 460, 489, 490, 500, 507, 520, 542, 730, 738, 753, 758, 775, 776, 779, 779, 795, 796, 834, 853, 877, 883, 888, 898, 907, 927], "ζ = 1/2": [5, 7, 28, 29, 30, 30, 37, 38, 39, 47, 48, 49, 52, 57, 72, 72, 74, 88, 102, 108, 123, 124, 125, 126, 130, 146, 157, 161, 162, 171, 179, 180, 186, 194, 198, 217, 223, 224, 227, 233, 233, 254, 264, 293, 296, 296, 297, 301, 304, 310, 318, 324, 339, 372, 376, 386, 386, 394, 394, 403, 410, 425, 428, 431, 432, 459, 489, 491, 499, 507, 522, 540, 728, 738, 753, 758, 775, 776, 779, 779, 795, 796, 834, 855, 876, 883, 888, 898, 906, 926]}, "(ζ, ζ, 0)": {"ζ = 0": [0, 0, 0, 24, 24, 32, 32, 41, 41, 41, 46, 50, 52, 63, 69, 79, 79, 104, 107, 107, 110, 110, 142, 143, 147, 147, 154, 171, 171, 172, 172, 174, 174, 198, 198, 219, 221, 228, 236, 244, 258, 258, 264, 272, 290, 290, 299, 299, 304, 305, 316, 341, 356, 361, 361, 370, 370, 382, 396, 410, 410, 427, 432, 438, 445, 468, 485, 492, 504, 504, 506, 555, 738, 753, 759, 759, 775, 775, 779, 779, 796, 798, 833, 838, 880, 880, 885, 892, 910, 940], "ζ = 1/3": [9, 9, 21, 26, 34, 34, 37, 37, 41, 50, 50, 51, 57, 57, 66, 66, 73, 93, 112, 112, 115, 124, 124, 130, 130, 133, 154, 164, 164, 170, 170, 170, 181, 211, 211, 220, 220, 220, 224, 225, 252, 253, 253, 298, 298, 302, 302, 303, 305, 305, 311, 311, 340, 381, 381, 382, 383, 383, 401, 417, 417, 420, 429, 432, 439, 439, 491, 491, 497, 509, 529, 529, 726, 738, 755, 755, 775, 775, 779, 779, 796, 796, 847, 847, 867, 891, 891, 893, 906, 924], "ζ = 5/12*": [-8, 17, 23, 25, 33, 35, 37, 37, 39, 49, 49, 49, 54, 55, 63, 75, 85, 87, 96, 116, 120, 122, 126, 127, 134, 139, 155, 162, 165, 170, 170, 176, 184, 199, 210, 216, 223, 225, 225, 227, 244, 253, 261, 295, 296, 298, 299, 303, 303, 308, 314, 319, 340, 374, 377, 385, 386, 386, 400, 410, 416, 425, 427, 429, 434, 454, 490, 491, 498, 508, 523, 537, 729, 738, 753, 756, 775, 776, 778, 779, 795, 796, 839, 852, 871, 886, 890, 897, 906, 925], "ζ = 1/2": [5, 7, 28, 29, 30, 30, 37, 38, 39, 47, 48, 49, 52, 57, 72, 72, 74, 88, 102, 108, 123, 124, 125, 126, 130, 146, 157, 161, 162, 171, 179, 180, 186, 194, 198, 217, 223, 224, 227, 233, 233, 254, 264, 293, 296, 296, 297, 301, 304, 310, 318, 324, 339, 372, 376, 386, 386, 394, 394, 403, 410, 425, 428, 431, 432, 459, 489, 491, 499, 507, 522, 540, 728, 738, 753, 758, 775, 776, 779, 779, 795, 796, 834, 855, 876, 883, 888, 898, 906, 926]}, "(0, 0, ζ)": {"ζ = 0": [0, 0, 0, 24, 24, 32, 32, 41, 41, 41, 41, 46, 50, 52, 67, 79, 79, 104, 107, 107, 110, 110, 142, 143, 147, 147, 160, 171, 171, 172, 172, 174, 174, 198, 198, 219, 221, 228, 228, 236, 258, 258, 264, 290, 290, 299, 299, 304, 305, 305, 320, 356, 361, 361, 370, 370, 378, 382, 382, 396, 410, 410, 430, 438, 445, 468, 485, 492, 504, 504, 506, 506, 753, 753, 759, 759, 775, 775, 779, 779, 796, 798, 838, 867, 880, 880, 885, 885, 910, 940], "ζ = 1/4*": [17, 17, 25, 25, 32, 32, 35, 39, 39, 46, 47, 47, 49, 51, 76, 87, 87, 91, 91, 103, 111, 111, 143, 146, 154, 154, 159, 166, 166, 174, 174, 174, 174, 196, 204, 204, 221, 227, 227, 234, 258, 258, 279, 279, 284, 302, 302, 307, 308, 308, 318, 340, 361, 361, 365, 365, 390, 390, 390, 397, 408, 408, 423, 433, 454, 467, 486, 491, 504, 504, 506, 506, 754, 754, 757, 757, 776, 776, 778, 778, 796, 798, 841, 860, 881, 881, 884, 884, 917, 937], "ζ = 1/2": [25, 25, 25, 25, 35, 35, 35, 35, 45, 45, 50, 50, 66, 66, 66, 66, 96, 96, 102, 102, 102, 102, 150, 150, 161, 161, 161, 161, 164, 164, 175, 175, 175, 175, 218, 218, 218, 218, 227, 227, 263, 263, 263, 263, 307, 307, 307, 307, 312, 312, 315, 315, 362, 362, 362, 362, 398, 398, 401, 401, 401, 401, 423, 423, 463, 463, 488, 488, 505, 505, 505, 505, 755, 755, 755, 755, 777, 777, 777, 777, 797, 797, 849, 849, 882, 882, 882, 882, 928, 928]}}, "density_of_states": {"bin_width_cm-1": 50, "percent_of_modes": [13, 8, 8, 9, 7, 6, 7, 7, 7, 4, 4, 0, 0, 0, 2, 9, 2, 5, 2], "percent_imaginary": "<0.1"}, "mean_frequency_cm-1": null, "zero_point_energy_meV_per_atom": null, "vibrational_entropy_J_per_K_mol_atoms": null, "isochoric_heat_capacity_J_per_K_mol_atoms": null}, "ground_state": {"method": "r²SCAN", "program": "our DFT code", "energy_above_hull_meV_per_atom": 2, "magnetic_order": "none"}, "notes_on_the_results": {"notes": ["For the interpolation, each force constant, apart from the dipoles' part, which is summed by Ewald's method, is shared among its pair's periodic images, with weights that fall as the seventh power of their distance, and the shares are then adjusted to meet Born and Huang's conditions of rotational invariance and zero stress. That leaves the modes at the superlattice's own wavevectors as they were calculated.", "Calculated apart, the lowest mode is 9 cm⁻¹ at K, where the interpolation gives 8, and 4i cm⁻¹ at q = (2/5, 0, 0), where the interpolation gives 4i.", "It isn't settled whether any mode is imaginary. The lowest calculated mode is 4i cm⁻¹ at q = (2/5, 0, 0). That mode's stiffness is within the calculation's noise of zero. It has 69% of its kinetic energy on Tl and 23% on O. O moves furthest.", "The optical frequencies at Γ are without the shift of the longitudinal modes, which takes none above the highest.", "The sums over the modes don't count as values, since they need every mode to be real, which is in doubt. With every imaginary mode taken as a real one of the same size, the sums over the zone give a mean frequency of 350 cm⁻¹, a zero-point energy of 65.1 meV per atom, and at 298 K an entropy of 25.9 and a heat capacity of 19.0 J/(K·mol of atoms). The lowest gap in the spectrum runs from 468 to 485 cm⁻¹.", "The dispersion's lines are in the reciprocal axes of the conventional cell, and run from Γ up to the wave that doubles the primitive cell. A point with * is interpolated, which is least sure for the lowest branches, and can make a real mode imaginary, or an imaginary one real. At ζ = 0 the longitudinal modes have their shift for that direction. A mode with * that lies below the lowest calculated one may be the interpolation's own error."]}, "run_times": {"this_property": ["Our DFT code, r²SCAN single point, 3 runs (30 atoms): from 25 s (4×4×4 k-mesh) to 35 s (60 k-points) on 4 vCPUs (AMD EPYC), summing to 95 s.", "Our DFT code, r²SCAN single point, 120 runs: from 20 s (30 atoms, 4×4×4 k-mesh) to 2.6 min (150 atoms, 12 k-points) on 16 vCPUs, summing to 2.3 h.", "Our DFT code, r²SCAN DFPT permittivity and Born charges with their ground state (30 atoms, 48 k-points, further k-points of its own for the field's response): 26 s on 16 vCPUs (AMD EPYC).", "phonopy, phonon spectrum and thermal properties from given force constants (30 atoms): 11 s on 4 vCPUs (Intel Xeon).", "phonopy, phonon spectrum and thermal properties from given force constants (30 atoms): 80 s on 1 vCPU (Intel Xeon).", "phonopy, phonon density of states from given force constants (30 atoms): 24 s on 1 vCPU (Intel Xeon).", "phonopy, phonon dispersion from given force constants (30 atoms): 2 s on 1 vCPU (Intel Xeon).", "Together these used 36 vCPU-hours."]}}